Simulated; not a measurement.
{"formula": "C7H13CoN6", "space_group": "P2_1/m", "property": "spin–orbit splittings at the band edges", "method": {"name": "r²SCAN with spin–orbit coupling", "program": "dft", "known_error": "In our tests on 11 semiconductors with no atom heavier than tellurium, r²SCAN's split-off energies were typically 5% under the measured ones (in Carrier and Wei, arXiv:cond-mat/0403409), while its gaps are usually too narrow, and its spin splittings have had only one test against measurement (Sakano et al., arXiv:1205.3005)."}, "notes": ["The bands, and so the gap, were made self-consistent with spin–orbit coupling, with no atom moved.", "The crystal has an inversion, which with time reversal keeps every level twofold, so no band's spins are split.", "Coordinates of k are in the reciprocal axes of the conventional cell.", "The remaining notes are on the crystal's structure and ground state.", "In a crystal of molecules, the gap in r²SCAN+rVV10 was typically 35 to 45% narrower than by G₀W₀ in our tests."], "values": {"r²SCAN_gap_without_the_coupling_eV": 3.97, "r²SCAN_gap_with_the_coupling_eV": 3.96, "valence_top_at": "zone-boundary point k = (0.5, 0, −0.5)", "conduction_bottom_at": "zone-boundary point k = (0, 0, 0.5)", "valence_spin_splitting_meV": 0, "valence_spin_splitting_coefficient_α_eV_Å": 0, "conduction_spin_splitting_meV": 0, "conduction_spin_splitting_coefficient_α_eV_Å": 0}, "structure": {"cell": {"a": 6.448, "b": 12.319, "c": 7.22, "beta": 115.86}, "sites": [["Co", "2e", 0.1411, 0.25, 0.4876], ["C", "2e", 0.338, 0.25, 0.7652], ["C", "4f", -0.0159, 0.6478, 0.8974], ["C", "4f", 0.0513, 0.6493, 0.4784], ["C", "4f", 0.2673, 0.1186, 0.2229], ["N", "2e", 0.4747, 0.25, 0.9363], ["N", "2e", 0.9646, 0.25, 0.1843], ["N", "4f", 0.1793, 0.5907, 0.4545], ["N", "4f", 0.3275, 0.1333, 0.4441], ["H", "2e", 0.7895, 0.25, 0.1368], ["H", "4f", 0.0324, 0.6553, 0.0622], ["H", "4f", 0.0913, 0.5852, 0.8752], ["H", "4f", 0.2887, 0.0619, 0.4947], ["H", "4f", 0.2968, 0.0343, 0.1933], ["H", "4f", 0.3782, 0.1694, 0.1813], ["H", "4f", 0.5021, 0.1424, 0.5223]], "relaxed_in": "r²SCAN+rVV10", "starting_structure": "a measured one from the Crystallography Open Database"}, "ground_state": {"method": "r²SCAN+rVV10", "program": "dft", "energy_above_hull_meV_per_atom": 139, "magnetic_order": "none"}, "notes_on_the_results": {"notes": ["Without the coupling, neither edge is a threefold level that lies clear of the other bands, so no split-off energy is given.", "The remaining notes are on the crystal's structure and ground state.", "Its volume ends 5% smaller than in the measured structure from which it began. The calculation leaves out thermal and zero-point expansion."]}, "run_times": {"this_property": ["r²SCAN single point, 2 runs (54 atoms): 6 s (20 k-points) and 9 s (90 k-points) on 16 vCPUs (AMD EPYC).", "r²SCAN single point with band energies, 3 runs (54 atoms, 20 k-points): from 11 s (bands at 10 k-points) to 32 s (bands at 81 k-points) on 16 vCPUs (Intel Xeon), summing to 73 s.", "r²SCAN+SOC single point with band energies (54 atoms, 20 k-points, with a search for the band edges over many further k-points): 39 s on 16 vCPUs (Intel Xeon).", "Together these used 34 vCPU-minutes."]}}